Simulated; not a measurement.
{"formula": "Ag2BeSnS4", "space_group": "I-42m", "property": "dielectric response", "method": {"name": "r²SCAN perturbation theory, at 0 K", "program": "dft", "known_error": "In our tests against measurements, in r²SCAN, electronic permittivities over 5, in transition metals' compounds, were typically 16% too high (12 crystals), and static ones under 20 in those compounds were 13% off (10, mostly measured at room temperature)."}, "notes": ["In our tests on crystals that have gaps under 1.5 eV and no Pb or Bi, the electronic permittivity was up to 40% off.", "The indices and the reflectance, at normal incidence, hold well below the gap and above the vibrations, and the polarisability is by Clausius and Mossotti's relation. A single permittivity is a mean over directions, and the single index and the reflectance follow from the mean electronic permittivity. The principal indices are listed lowest first, and the birefringence is their spread.", "Tensors have x along a and y in the plane of a and b, and a Born tensor is that of the atom at its site's listed position, with a row for each direction of the field.", "The listed frequencies are harmonic, at Γ and transverse, with each degenerate set given once. Stability away from Γ wasn't calculated.", "The static permittivity is for a cell that keeps its shape, so it leaves out any part from a piezoelectric strain.", "The values leave out spin–orbit coupling.", "The remaining notes are on the crystal's structure and ground state.", "r²SCAN puts Cu's and Ag's filled d levels too high, so such a compound's gap is typically 0.6 to 1.1 eV too narrow, and can close."], "caution": "Some of these results are doubtful; see the notes after them.", "values": {"static_permittivity": 9.49, "electronic_permittivity": 6.65, "ionic_permittivity": 2.83, "refractive_index": 2.58, "principal_refractive_indices": [2.561, 2.561, 2.617], "birefringence": 0.057, "reflectance_below_the_gap": 0.195, "electronic_polarisability_Å3_per_formula_unit": 26.4, "static_permittivity_tensor": [[9.99, 0, 0], [0, 9.99, 0], [0, 0, 8.48]], "electronic_permittivity_tensor": [[6.56, 0, 0], [0, 6.56, 0], [0, 0, 6.85]], "born_charges_e": [{"site": "Ag", "mean": 1.07, "tensor": [[0.99, -0.01, 0], [0.01, 0.99, 0], [0, 0, 1.24]]}, {"site": "Be", "mean": 1.8, "tensor": [[2.02, 0, 0], [0, 2.02, 0], [0, 0, 1.35]]}, {"site": "Sn", "mean": 3.23, "tensor": [[3.45, 0, 0], [0, 3.45, 0], [0, 0, 2.78]]}, {"site": "S", "mean": -1.79, "tensor": [[-1.86, -0.62, -0.06], [-0.62, -1.86, -0.06], [0.14, 0.14, -1.66]]}], "infrared_active_frequencies_cm-1": [50, 54, 118, 179, 186, 241, 322, 336, 447, 540], "permittivity_that_each_adds": [0.01, 0.16, 0.0, 1.05, 0.3, 0.02, 0.43, 0.11, 0.62, 0.14], "other_optical_frequencies_cm-1": [67, 237, 286, 311, 327], "highest_polar_longitudinal_frequency_cm-1": 557}, "structure": {"cell": {"a": 5.25, "c": 12.269}, "sites": [["Ag", "4d", 0, 0.5, 0.25], ["Be", "2a", 0, 0, 0], ["Sn", "2b", 0, 0, 0.5], ["S", "8i", 0.2258, 0.2258, 0.108]], "relaxed_in": "r²SCAN", "starting_structure": "a calculated one, made by putting other elements into a structure from the Materials Project or the Crystallography Open Database and relaxing it with the learned potential PET-OMat"}, "ground_state": {"method": "r²SCAN", "program": "dft", "energy_above_hull_meV_per_atom": 36, "magnetic_order": "none"}, "notes_on_the_results": {"notes": ["The k-mesh may be coarse for the vibrations. It wasn't refined further, since a small error in their forces would change the static permittivity by under 4%.", "The least direct gap is only 0.79 eV in r²SCAN, whose gaps are usually too narrow, so the electronic permittivity and the figures that grow with it may be too large. In our tests r²SCAN's ε∞ was 7% above measurement in GaAs, but 29% in Cu₂O, whose band edge has d states.", "Of the 2.83 that the ions add to the mean permittivity, 1.05 comes from the vibration at 179 cm⁻¹ (kinetic energy 78% S and 13% Sn), 0.62 from that at 447 cm⁻¹ (90% Be and 10% S) and 0.43 from that at 322 cm⁻¹ (79% S and 21% Sn). The lowest vibration that adds 0.1 or more is at 54 cm⁻¹ (79% Ag), and adds 0.16. The polar vibrations' mean frequency, weighted by what each adds and taken over inverse squares, is 163 cm⁻¹.", "The lowest optical vibration's kinetic energy is 63% Ag and 27% Sn, and the highest one's 83% Be and 15% S."]}, "run_times": {"this_property": ["r²SCAN DFPT Γ-point phonons, permittivity and Born charges with their ground state (8 atoms, 243 k-points, further k-points of its own for the field's response): 3.4 min on 4 vCPUs (Intel Xeon 6975P-C)."]}}